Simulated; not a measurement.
{"formula": "MgGa6Al", "space_group": "P4/mmm", "property": "electric field gradients and quadrupole couplings", "method": {"name": "r²SCAN", "program": "dft", "known_error": "In our tests on 74 crystals, 83 quadrupole couplings of various elements lay typically 10% from the measured ones, and within 25% four times in five, though small ones can be far off."}, "notes": ["The gradients are for atoms at rest. Vzz is the tensor's principal value of largest size. A coupling is the size of eQVzz/h, for the isotope's tabulated quadrupole moment Q (Stone, IAEA, INDC(NDS)-0833, 2021). A site's number counts its element's sites in the structure's order."], "caution": "Some of these results are doubtful; see the notes after them.", "values": {"sites": {"Mg": {"Vzz_1e21_V_per_m2": 0.49, "asymmetry": 0.0, "isotope": "25Mg", "quadrupole_coupling_size_MHz": 2.35, "highest_NQR_line_MHz": 0.705}, "Ga1": {"Vzz_1e21_V_per_m2": -2.21, "asymmetry": 0.0, "isotope": "69Ga", "quadrupole_coupling_size_MHz": 9.14, "highest_NQR_line_MHz": 4.57}, "Ga2": {"Vzz_1e21_V_per_m2": -1.36, "asymmetry": 0.01, "isotope": "69Ga", "quadrupole_coupling_size_MHz": 5.61, "highest_NQR_line_MHz": 2.81}, "Al": {"Vzz_1e21_V_per_m2": -0.81, "asymmetry": 0.0, "Vzz_axis": "along c", "isotope": "27Al", "quadrupole_coupling_size_MHz": 2.88, "highest_NQR_line_MHz": 0.865}}}, "structure": {"cell": {"a": 4.037, "c": 9.305}, "sites": [["Mg", "1a", 0, 0, 0], ["Ga", "2h", 0.5, 0.5, 0.1311], ["Ga", "4i", 0, 0.5, 0.3079], ["Al", "1b", 0, 0, 0.5]], "relaxed_in": "r²SCAN", "starting_structure": "a calculated one from the Alexandria database"}, "ground_state": {"method": "r²SCAN", "program": "dft", "energy_above_hull_meV_per_atom": 84, "magnetic_order": "none"}, "notes_on_the_results": {"notes": ["By Löwdin's projections, Al's p orbital along the axis of Vzz holds 0.69 electrons, and the two across it 0.66 each on average. These counts move charge from anions to cations, so they compare only between sites with like neighbours, and to about 0.03 electron. In our tests an imbalance of under 0.2 electron followed the gradient poorly.", "At Mg, Ga1 and Ga2, a coarser mesh of k-points may change the gradient by up to a quarter, or by 0.04 × 10²¹ V/m² where it is small.", "The remaining notes are on the crystal's structure and ground state.", "The crystal's relaxation began in space group C2/m with 8 atoms in the primitive cell, and ended within 0.03 Å of the higher symmetry of space group P4/mmm."]}, "run_times": {"this_property": ["r²SCAN single point with electric field gradients, 2 runs (8 atoms): 18 s (1,210 k-points) and 53 s (2,700 k-points) on 16 vCPUs (Intel Xeon).", "r²SCAN single point (8 atoms, 588 k-points): 15 s on 16 vCPUs (Intel Xeon).", "Together these used 23 vCPU-minutes."]}}